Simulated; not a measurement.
{"formula": "U2OsC2", "space_group": "I4/mmm", "property": "altermagnetism and spin splitting", "method": {"name": "r²SCAN", "program": "dft", "known_error": "Its classing of a given order agreed with a second analysis for all 137 antiferromagnets in our tests, so it is as sure as the calculated order and structure."}, "notes": ["The values leave out spin–orbit coupling.", "The remaining notes are on the crystal's structure and ground state.", "A partly filled 5f shell has several states in r²SCAN, and a calculation can end in one that is up to 0.1 eV per atom above the lowest, with another gap and another ranking of the magnetic orders. In our tests, r²SCAN's volumes for metals with moments on uranium ran from 4% too small to 7% too large. In our tests against measurement, r²SCAN bound uranium's carbides too weakly, by 0.05 to 0.3 eV per atom, and most where they have least carbon.", "The moments on uranium are the spins alone, without the orbital moment, which opposes the spin and is usually as large or larger. The real moments on uranium, and their order, may be quite different, and in many such metals they vanish.", "DFT can miss strong correlation in the 5f bands of uranium, so the real states at the Fermi level may be quite different.", "r²SCAN can give a metal moments that are too large, or that the real one lacks, and can choose the wrong order."], "caution": "The crystal's structure or ground state is in some doubt; see the notes after the results.", "structure": {"cell": {"a": 3.444, "c": 12.67}, "sites": [["U", "4e", 0, 0, 0.3544], ["Os", "2a", 0, 0, 0], ["C", "4e", 0, 0, 0.1701]], "relaxed_in": "r²SCAN", "starting_structure": "a calculated one from the Materials Project"}, "values": {"is_altermagnet": false, "largest_spin_moment_within_a_sphere_μB": 0.9}, "ground_state": {"method": "r²SCAN", "program": "dft", "energy_above_hull_meV_per_atom": 0, "magnetic_order": "antiferromagnetic"}, "notes_on_the_results": {"notes": ["In the calculated order, spins are parallel out to 3.60 Å, and opposed in all of the U–U pairs at 3.69 Å and in none at 4.87 Å. The real crystal's pattern can be another.", "It isn't an altermagnet, since a translation takes one spin's atoms to the other's, which makes the two spins' bands the same at every k-point. None of the orders that were searched is one.", "The remaining notes are on the crystal's structure and ground state.", "Spin–orbit coupling takes the ground state's density of states at the Fermi level from 0.40 to 0.58 per eV per atom. So large a change may come from a sharp peak, and is then unreliable."]}}